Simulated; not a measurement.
{"formula": "V2O3(SeO3)2", "space_group": "P2_1/c", "property": "point defect", "of": {"defect": "Mo on V's site", "site": ["V", "4e", 0.0385, 0.1688, 0.4253]}, "method": {"name": "r²SCAN+rVV10 supercell at one k-point, searched from several starting structures in PBEsol, relaxed in VASP, given its energies by single points in our DFT code, corrected for its size, and set against HSE06's band edges", "program": "VASP 6.6.1 for the supercells' structures, with our DFT code for their energies, our DFT code for the band edges and the permittivity, our DFT code for the search for higher spins, and pydefect 0.10.1 for the correction", "known_error": "Twenty donors' levels were 0.15 eV from measured ones on average, but the seven deeper than 0.1 eV were 0.4 off and the worst 1.4; formation energies were 0.5 eV off for Schottky and Frenkel pairs, nearly all in halides, and a like calculation of neutral oxygen vacancies was 0.8 eV off. All those tests but the oxygen vacancies' had VASP's energies for the supercells, and not our DFT code's. For those energies the cells weren't relaxed again in our DFT code, which would usually change the energies only slightly. A capture's relaxation and emission peak are more sensitive to that."}, "notes": ["Charges from +1 to −1 were calculated, in a supercell of 104 atoms whose images lie 9.9 Å apart. There, at one mean-value k-point, away from Γ, VASP relaxed eleven defect structures with PBEsol, and then, with r²SCAN+rVV10, the best at each charge that the defect held. A relaxation stops, often at its first step in the second functional, once it is predicted to gain under 4 meV more in the first or 8 meV in the second, and that gain is counted. One that runs out of steps may have up to 50 meV left. The size correction (after Kumagai and Oba) uses a static permittivity of 5 to 26 by axis. Of two sites it is on the one that is lowest at a charge of +1, by 0.16 eV in PBEsol. Its other charges were started only there, and on another site its levels may differ.", "The remaining notes are on the crystal's structure and ground state.", "In our tests on thirteen oxides of pentavalent V, the gap in r²SCAN was from 13% narrower than the measured one to 30% wider, and more often wider."], "caution": "Some of these results are doubtful; see the notes after them.", "structure": {"cell": {"a": 7.046, "b": 7.008, "c": 13.91, "beta": 101.2}, "sites": [["V", "4e", 0.0385, 0.1688, 0.4253], ["V", "4e", 0.388, 0.1286, 0.6313], ["Se", "4e", 0.0435, 0.72, 0.3581], ["Se", "4e", 0.4016, 0.6787, 0.6266], ["O", "4e", 0.0643, 0.537, 0.8412], ["O", "4e", 0.0918, 0.6967, 0.4829], ["O", "4e", 0.1708, 0.1707, 0.8932], ["O", "4e", 0.1864, 0.0618, 0.5305], ["O", "4e", 0.2023, 0.7355, 0.1656], ["O", "4e", 0.2025, 0.1924, 0.1654], ["O", "4e", 0.4672, 0.0974, 0.766], ["O", "4e", 0.4717, 0.7281, 0.4073], ["O", "4e", 0.4924, 0.1029, 0.3867]], "relaxed_in": "r²SCAN+rVV10", "starting_structure": "a calculated one from the Materials Project"}, "values": {"host_band_gap_eV": 3.3, "stable_charges": [1, 0], "further_charges_may_be_stable": true, "transition_levels": [{"charges": "+1/0", "above_valence_band_eV": 2.5, "below_conduction_band_eV": 0.8}], "formation_energy_with_fermi_level_at_valence_band_top_eV": {"+1": -2.11, "0": 0.39}, "formation_energy_with_fermi_level_in_mid_gap_eV": -0.46, "growth_for_these_energies": {"favours_the_defect": "most", "chemical_potentials_from_elements_at_0_K_eV": {"Mo": -4.98, "V": -6.07}, "in_equilibrium_with": ["elemental Se", "solid MoO₃ from the Materials Project", "solid SeO₂ from the Materials Project"]}, "unpaired_electrons": {"+1": 0, "0": 1}, "capture_of_a_carrier": {"charge_before": 0, "captures": "hole", "zero_phonon_line_eV": 2.5, "relaxation_energy_eV": null, "mean_phonon_energy_meV": null, "huang_rhys_factor": null, "classical_barrier_to_nonradiative_capture_eV": null, "emission_peak_if_radiative_eV": null, "emission_width_at_300_K_eV": null}}, "ground_state": {"method": "r²SCAN+rVV10", "program": "our DFT code", "energy_above_hull_meV_per_atom": 0, "magnetic_order": "none"}, "notes_on_the_results": {"notes": ["Aligned by the mean electrostatic potential, HSE06's valence-band top lies 0.55 eV below r²SCAN+rVV10's, and its conduction-band bottom 0.56 eV above r²SCAN+rVV10's, whose gap is 2.20 eV with the supercell's settings. Unless it is said below, a deep level stays put while those edges move, so its depth changes by that edge's shift.", "The formation energies and levels are from single points in our DFT code with r²SCAN+rVV10, at the same k-point, on the structures that VASP relaxed: the perfect cell's and the defect's at charges of +1, 0 and −1. The elements' energies are our DFT code's too, as the chemical potentials are. The structures, the spins, the orbitals that decide which states count and the relaxation that follows a capture are VASP's. So are r²SCAN's own gap and band edges above, and the energy by which the perfect crystal traps a carrier, which therefore compares only roughly with the energies here.", "At a charge of +1, it has 5 O at 1.68 to 2.02 Å, where V had 5 O at 1.58 to 1.97 Å. At a charge of 0, with one unpaired electron and 67% of the atoms' spin on two V, it has 5 O at 1.68 to 2.01 Å, where V had 5 O at 1.58 to 1.97 Å. At a charge of −1, with two unpaired electrons and 65% of the atoms' spin on three V, it has 5 O at 1.68 to 2.00 Å, where V had 5 O at 1.58 to 1.97 Å.", "Where a closed shell's last filled and first empty orbitals lay close in energy and were at least partly localised, our DFT code relaxed it in r²SCAN+rVV10 both without spin and as a triplet. For the charge of −1, where they lay 0.06 eV apart, the triplet was then relaxed in VASP too, and there it lies 1.31 eV lower than the closed shell once the spread carriers have moved with the band edges (0.20 eV lower before), and so takes its place. No state with opposed spins and no net moment was sought.", "At a charge of 0 the defect can capture a hole from the valence-band top, which frees 2.50 eV. The energy that the atoms then give to phonons is too sensitive to the small forces that were left on the initial structure, so it isn't given, and nor is what follows from it. Any error in HSE06's gap passes into these energies. Transitions within Mo's own d or f shells weren't calculated. The hole is taken from its band's edge, though by this method it first traps itself in this crystal, by 0.55 eV, which would lower the zero-phonon line by as much.", "Where Mo has a partly filled d or f shell, its levels are less sure, since r²SCAN misplaces such a shell. At a charge of −1 the extra electrons spread widely from each of the search's usual starting structures that settled in PBEsol, whose conduction band lies too low. So four distorted starting structures were relaxed again at a k-point where that band lies 0.06 eV higher. None gave a settled structure with those electrons localised in the gap. The triplet at that charge comes from a separate test. A DX centre isn't ruled out.", "At a charge of −1, but for the move of the conduction-band bottom to HSE06's, electrons are bound hardly more deeply than in the perfect crystal, if at all, and may lie on the host. So that charge isn't counted. Whether a charge more negative than 0 is stable isn't known, since that turns on an energy that this method can't give.", "These numbers aren't settled, and are only for information. With the Fermi level at the valence-band top, the formation energy came out at 3.20 eV at a charge of −1. Counted from the valence-band top, the runs put the level (0/−1) at 2.81 eV.", "O₂ is taken as no richer than at 1000 K and 1 bar, and all else is at 0 K. With the Fermi level less than 2.11 eV above the valence-band top its energy is below zero, so it would form until it had pushed the Fermi level back.", "Each charge's spin was chosen at a k-point that splits degenerate levels, and in PBEsol unless another came close there or a triplet was run as above, so a higher one may be the true one. Only the nearest neighbours are listed, so longer bonds may be left out. In such a compound of V, HSE06's gap may be too wide as well as too narrow, and the levels' depths err with it. The edges' error also passes into the formation energies of charged states, and of those with a shallow or localised carrier.", "The remaining notes are on the crystal's structure and ground state.", "Learned potentials relaxed some other structures of this formula and put them higher, and DFT didn't calculate them, so one may still be lower."]}, "run_times": {"this_property": ["Our DFT code, r²SCAN single point, 2 runs (52 atoms): 10 s (18 k-points) and 24 s (72 k-points) on 16 vCPUs (AMD EPYC).", "Our DFT code, r²SCAN single point with band energies, 3 runs (52 atoms): from 13 s (18 k-points, bands at 5 k-points) to 37 s (18 k-points, bands at 66 k-points) on 16 vCPUs (AMD EPYC), summing to 64 s.", "Our DFT code, HSE06 single point (52 atoms, 18 k-points): 4.8 min on 32 vCPUs (AMD EPYC).", "Our DFT code, r²SCAN DFPT Γ-point phonons, permittivity and Born charges with their ground state (52 atoms, 24 k-points, further k-points of its own for the field's response): 5.8 min on 16 vCPUs (AMD EPYC).", "pydefect, finite-size charge corrections, 15 runs: 2 to 5 s each on 4 vCPUs (AMD EPYC), summing to 50 s.", "Our DFT code, r²SCAN+rVV10 relaxation of a supercell's atoms, to compare its spins, 2 runs (104 atoms, 1 k-point): 7.3 min (4 steps) and 23 min (spin-polarised, 7 steps) on 4 vCPUs (Intel Xeon).", "Our DFT code, r²SCAN+rVV10 single point, 4 runs (104 atoms, 1 k-point): from 43 s to 2.1 min (charged cell) on 4 vCPUs (Intel Xeon), summing to 6.7 min.", "Our DFT code, r²SCAN+rVV10 single point with band energies (52 atoms, 32 k-points, bands at 4 k-points): 68 s on 4 vCPUs (Intel Xeon).", "Its runs, timed or not, include those on the perfect crystal, and any on an element, but not those behind its hull of competing phases."]}}